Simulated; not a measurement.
{"property": "formation energy and charge levels of a defect in a 2D semiconductor or insulator", "host": "monolayer SnS₂ (1T)", "formula": "SnS2", "defect": "Mg on a site of Sn beside a vacancy on a site of S", "symbol": "Mg_Sn–v_S", "series": ["Atoms on a site of Sn, beside a vacancy on a site of S, in monolayer SnS₂, with what is put in changing", "Monolayers with Mg on the site of a cation beside a vacancy on the site of an anion, with the host changing"], "method": "Plane-wave PAW DFT in our DFT code, on a free-standing monolayer that repeats only in its plane, with no symmetry and no vibrations. r²SCAN+rVV10 made 72 rough relaxations in a cell of 36 sites at one k-point, from different sites, remade bonds, random moves and net spins, and from the lowest neutral shapes among 120 relaxations in a learned potential. The search had no starts from the learned potential PET-MAD. In 3,051 other cases its starts gave a neutral form over 0.1 eV (4% of a typical gap) below the other first starts' in 1.0%, and such a form of another defect in 2.4%. That test covered only neutral states. r²SCAN+rVV10 relaxed the lowest few at each charge in the main cell of 108 sites at Γ, and HSE06, which has no dispersion here, relaxed the lowest few of those, and each charge's shape at the next. r²SCAN+rVV10 also tried HSE06's lowest. rev-vdW-DF2 relaxed only r²SCAN+rVV10's lowest, or failing that HSE06's. Each of these three functionals has its own lattice, which is held. Forces were brought under 0.025 eV/Å. The charges from −2 to +2 were tried. The screened hybrid is a single point on HSE06's structure. It is r²SCAN with a share of exact exchange that follows the sheet's calculated screening, from 13% at short range to 100% at long range. Spin–orbit coupling is only in the values that name it, which are single points with any moment along the normal. Each listed charge's lowest state in the main cell was tested by our DFT code's search for lower electronic states. A charged cell is corrected to a lone defect by our own form of the dielectric-slab correction (after Komsa and others, Phys. Rev. X 4, 031044), with r²SCAN+rVV10's static polarisabilities and the far atoms' potentials.", "lab_check_and_known_error": "This kind missed its lab check for levels, sites and ionisation energies, and passed it for the type of doping. The levels were measured by tunnelling in Mo and W dichalcogenides on substrates, while these sheets are free, and are themselves uncertain by 0.1 to 0.35 eV. With spin–orbit shifts added, HSE06's one-electron levels missed 21 measured depths by 0.30 eV on average (14% of the gap, against a mark of 10%), mostly by being shallower, and ordered 87% of clearly different pairs rightly. Its charge transition levels missed 12 by 0.29 eV (15%), the screened hybrid's by 0.27 (14%), and both ordered only 55% rightly. HSE06 had the measured type of doping in 24 of 26 cases, and the site, shape or spin in 10 of 14, some of them measured on thicker crystals, and two hosts' ionisation energies missed by 3% on average. Before doubtful measurements were set aside those were 25 of 29, 10 of 15 and, for three hosts, 6%. No formation energy was checked against a measurement. In r²SCAN+rVV10, and mostly in Mo and W dichalcogenides, a cell about twice as large moved formation energies and levels by 0.02 eV on average (under 1% of the mean energy or gap), though a shallow carrier's can move by 0.2. In that functional VASP repeated 49 formation energies to 0.02 eV on average (0.7% of their mean size), and 99 levels to under 0.01 eV (0.3% of the gap). In 59 cases from across this kind, a search with three times the starts found an HSE06 state that was over 0.1 eV lower (4% of a typical gap) at 10 of 195 charges, by up to 0.85 eV, though at none in a Mo or W dichalcogenide.", "definitions": "A defect counts as named while its guests stay near their sites and no other atom leaves its own by most of a bond. Other defects of the same atoms, such as swaps, weren't searched in full. Charge transition levels are thermodynamic, between the lowest shapes and spins found at each charge, and include the weakly screened energy of charging a sheet in vacuum. Of the band gaps, only the screened hybrid's and G₀W₀'s have that energy too, so a level just beyond another method's edge (a negative depth) can be inside a free sheet's gap. The screened hybrid's depths can be a few tenths of an eV too large, as its gap is mostly wider than G₀W₀'s and lacks spin–orbit coupling. A substrate or a dielectric would narrow the gap, and make donors and acceptors shallower. A carrier spreads over the cell if its mean weight on the outer half of the atoms is over 60% of that on all. A charge that is only such a carrier isn't counted, and a method that doesn't hold a charge has no value for its levels. A defect that is positive at mid-gap acts as a donor, and one that is negative as an acceptor, while a neutral one may still be a deep trap. There two charges are given where a level lies within 0.1 eV, and a neutral defect's spread carrier counts as given up. The screening length is 2π times the in-plane polarisability. One-electron levels are Kohn–Sham eigenvalues above that method's valence band, aligned by the far atoms with no charge correction. They're among the ten bands on either side of the last filled one, less those that spread over the cell. Without spin or spin–orbit coupling each holds two electrons. HSE06's solid reservoirs have r²SCAN+rVV10's cells, which are scaled to its own minimum unless they hold layers, chains or molecules. In a limit that is rich in one of the host's elements, the monolayer sets the other's, and no further compound is considered. A method in which the monolayer is unstable against its elements has no such limits. Heights count from the bent sheet, and nearest atoms are in Å from the defect's middle, with z along the normal. Moments are Hirshfeld's. A small v is a vacancy.", "notes": ["Mg_Sn–v_S(+1) is counted, in r²SCAN+rVV10 and the runs that start from it, with another shape. There: One Mg lies 0.25 Å along the normal and 0.22 Å sideways from a site of Sn, with 5 S at 2.44, 2.51 (×2) and 2.61 (×2) Å. A site of S is empty, and around it Sn–Sn is 4.08 Å, against 3.66 Å in the perfect sheet. The two sites are 2.57 Å apart. The sheet bends by 0.2 Å across the cell.", "In the screened hybrid the charge -2 is stable over less than 0.15 eV, which is within the method's error."], "host_values": {"lattice_constants_Å": {"HSE06": [3.66], "r²SCAN+rVV10": [3.655], "rev-vdW-DF2": [3.683]}, "bonds_in_HSE06_Å": {"Sn–S": [2.56]}, "band_gap_eV": {"HSE06": 2.52, "screened hybrid": 3.58, "r²SCAN+rVV10": 1.95, "rev-vdW-DF2": 1.48, "r²SCAN+rVV10 with spin–orbit coupling": 1.96, "G₀W₀ from r²SCAN, on HSE06's structure": 3.38}, "valence_band_from_the_vacuum_eV": {"HSE06": -7.44, "screened hybrid": -8.03, "r²SCAN+rVV10": -7.11, "rev-vdW-DF2": -6.95, "r²SCAN+rVV10 with spin–orbit coupling": -7.11}, "static_screening_length_in_r²SCAN+rVV10_Å": 46.2, "carriers_trapped_by_the_perfect_sheet": {"about": "In the same cells and methods, the sheet with no defect was searched for a pair of holes or of electrons that traps itself, from joined atoms and broken bonds, and in HSE06 for a single carrier, from a few distortions. A positive depth means that they are lower trapped than in the band, and a negative one that the state is metastable. No barrier to trapping was calculated, and none of this was checked against a measurement.", "states": [{"carriers": "two holes", "structure_in_HSE06": "Of the host's atoms, these have drawn together: S–S from 3.66 to 2.11 Å. Of the host's atoms, these have drawn apart: S–Sn from 2.56 to 3.73 Å and S–Sn from 2.56 to 3.74 Å. The sheet bends by 0.2 Å across the cell.", "transition": "(+2/0)", "above_the_valence_band_eV": {"HSE06": 0.08, "screened hybrid": 0.51, "r²SCAN+rVV10": -0.37}}]}, "formation_energy_eV_per_formula_unit": {"HSE06": -1.36, "r²SCAN+rVV10": -1.38, "rev-vdW-DF2": -1.11}}, "formation_energy_when_neutral_eV": {"from hcp Mg, α-Sn and α-S": {"HSE06": -0.44, "r²SCAN+rVV10": -0.18, "rev-vdW-DF2": -0.38}, "on the two limits": "They are lower bounds, since a guest's own compounds with the host's elements may form first, which can raise them by several eV.", "Sn-rich, with Mg from hcp Mg": {"HSE06": -1.12, "r²SCAN+rVV10": -0.87, "rev-vdW-DF2": -0.93}, "S-rich, with Mg from hcp Mg": {"HSE06": -1.8, "r²SCAN+rVV10": -1.56, "rev-vdW-DF2": -1.49}}, "energy_to_part_it_into_its_two_neutral_defects_eV": {"HSE06": 2.15, "r²SCAN+rVV10": 2.29, "rev-vdW-DF2": 1.74}, "charge_with_the_Fermi_level_at_mid_gap": {"HSE06": "0", "screened hybrid": "0", "r²SCAN+rVV10": "0", "rev-vdW-DF2": "0"}, "charges_stable_within_the_gap": {"HSE06": [2, 0], "screened hybrid": [2, 0, -1, -2]}, "charge_transition_levels": [{"transition": "(+2/+1)", "from_the_vacuum_eV": {"HSE06": -6.78, "screened hybrid": -7.0, "r²SCAN+rVV10": -7.08, "rev-vdW-DF2": -7.04, "r²SCAN+rVV10 with spin–orbit coupling": -7.07}, "above_the_valence_band_eV": {"HSE06": 0.66, "screened hybrid": 1.02, "r²SCAN+rVV10": 0.04, "rev-vdW-DF2": -0.09, "r²SCAN+rVV10 with spin–orbit coupling": 0.04}, "below_the_conduction_band_eV": {"HSE06": 1.86, "screened hybrid": 2.56, "r²SCAN+rVV10": 1.92, "rev-vdW-DF2": 1.58, "r²SCAN+rVV10 with spin–orbit coupling": 1.91}, "notes_on_the_results": {"caution": ["At the charge +1, r²SCAN+rVV10 has another shape or spin than HSE06, and rev-vdW-DF2 starts from that. In HSE06 the charge +1 is never the lowest (negative U)."]}}, {"transition": "(+1/0)", "caution": "Some of these results are doubtful; see the notes after them.", "from_the_vacuum_eV": {"HSE06": -7.35, "screened hybrid": -7.42, "r²SCAN+rVV10": -7.28, "rev-vdW-DF2": -7.14, "r²SCAN+rVV10 with spin–orbit coupling": -7.28}, "above_the_valence_band_eV": {"HSE06": 0.09, "screened hybrid": 0.61, "r²SCAN+rVV10": -0.17, "rev-vdW-DF2": -0.2, "r²SCAN+rVV10 with spin–orbit coupling": -0.17}, "below_the_conduction_band_eV": {"HSE06": 2.43, "screened hybrid": 2.97, "r²SCAN+rVV10": 2.12, "rev-vdW-DF2": 1.68, "r²SCAN+rVV10 with spin–orbit coupling": 2.13}, "notes_on_the_results": {"caution": ["In HSE06 and the screened hybrid the perfect sheet's own level for trapped holes is deeper than this one or within 0.2 eV of it, so in this step the defect holds them little better, if at all. At the charge +1, r²SCAN+rVV10 has another shape or spin than HSE06, and rev-vdW-DF2 starts from that. In HSE06 the charge +1 is never the lowest (negative U)."]}}, {"transition": "(0/-1)", "from_the_vacuum_eV": {"HSE06": -4.83, "screened hybrid": -4.94, "r²SCAN+rVV10": -4.95, "r²SCAN+rVV10 with spin–orbit coupling": -4.95}, "above_the_valence_band_eV": {"HSE06": 2.61, "screened hybrid": 3.09, "r²SCAN+rVV10": 2.17, "r²SCAN+rVV10 with spin–orbit coupling": 2.17}, "below_the_conduction_band_eV": {"HSE06": -0.09, "screened hybrid": 0.5, "r²SCAN+rVV10": -0.21, "r²SCAN+rVV10 with spin–orbit coupling": -0.21}}, {"transition": "(-1/-2)", "from_the_vacuum_eV": {"HSE06": -4.53, "screened hybrid": -4.55, "r²SCAN+rVV10": -4.51, "r²SCAN+rVV10 with spin–orbit coupling": -4.51}, "above_the_valence_band_eV": {"HSE06": 2.91, "screened hybrid": 3.48, "r²SCAN+rVV10": 2.6, "r²SCAN+rVV10 with spin–orbit coupling": 2.6}, "below_the_conduction_band_eV": {"HSE06": -0.39, "screened hybrid": 0.11, "r²SCAN+rVV10": -0.65, "r²SCAN+rVV10 with spin–orbit coupling": -0.64}}, {"transition": "(+2/0)", "from_the_vacuum_eV": {"HSE06": -7.07, "screened hybrid": -7.21, "r²SCAN+rVV10": -7.18, "rev-vdW-DF2": -7.09, "r²SCAN+rVV10 with spin–orbit coupling": -7.18}, "above_the_valence_band_eV": {"HSE06": 0.37, "screened hybrid": 0.82, "r²SCAN+rVV10": -0.07, "rev-vdW-DF2": -0.14, "r²SCAN+rVV10 with spin–orbit coupling": -0.06}, "below_the_conduction_band_eV": {"HSE06": 2.15, "screened hybrid": 2.77, "r²SCAN+rVV10": 2.02, "rev-vdW-DF2": 1.63, "r²SCAN+rVV10 with spin–orbit coupling": 2.02}}], "agreement_of_the_methods": "HSE06, r²SCAN+rVV10 and rev-vdW-DF2 agree on the sign of the formation energy from the elements, and span 0.26 eV, or 59% of the largest. HSE06, screened hybrid, r²SCAN+rVV10 and rev-vdW-DF2 agree on its charge at mid-gap. From the vacuum, the 4 functionals' (+2/+1) levels span 0.30 eV, or 12% of HSE06's gap. From the vacuum, the 4 functionals' (+1/0) levels span 0.28 eV, or 11% of HSE06's gap. From the vacuum, the 3 functionals' (0/-1) levels span 0.12 eV, or 5% of HSE06's gap. From the vacuum, the 3 functionals' (-1/-2) levels span 0.04 eV, or 2% of HSE06's gap. From the vacuum, the 4 functionals' (+2/0) levels span 0.14 eV, or 6% of HSE06's gap.", "states": [{"charge": 2, "method": "HSE06", "net_spin_μB": 0, "structure": "One Mg lies 0.18 Å along the normal and 0.36 Å sideways from a site of Sn, with 5 S at 2.44 (×3) and 2.59 (×2) Å and 2 Sn at 3.36 Å. A site of S is empty, and around it Sn–Sn is 3.85 Å, against 3.66 Å in the perfect sheet. The two sites are 2.56 Å apart. Of the host's atoms, these have drawn together: S–S from 3.66 to 2.08 Å. Of the host's atoms, these have drawn apart: S–Sn from 2.56 to 3.60 Å (×2). The sheet bends by 0.3 Å across the cell.", "Bader_charges_e": ["Mg +1.67"], "one_electron_levels_in_the_gap_eV": {"HSE06": ["2.34: empty, 65% on S, 35% on Sn"], "r²SCAN+rVV10 with spin–orbit coupling": ["1.72 (×2): empty"]}, "charge_correction_eV": 2.38, "nearest_atoms": ["Mg 0.00 -1.24 0.21", "S -1.04 0.40 -1.51", "S 1.04 0.40 -1.51", "S 0.00 -3.12 -1.35", "S 1.89 -1.93 1.59", "S -1.89 -1.93 1.59", "Sn -1.92 2.55 -0.53", "Sn 1.92 2.55 -0.53", "Sn 1.80 -4.07 0.13", "Sn -1.81 -4.07 0.13", "S -3.40 1.31 1.14", "S 3.40 1.31 1.14", "S 1.78 4.33 1.19", "S -1.78 4.33 1.19", "Sn 3.80 -1.03 0.31", "Sn -3.80 -1.03 0.31"], "next_states_found": [{"higher_by_eV": {"HSE06": 0.01}, "net_spin_μB": 0, "structure": "One S lies 0.69 Å inwards and 1.08 Å sideways from a site of S, with 1 S at 2.06 Å, 1 Mg at 2.46 Å and 1 Sn at 2.49 Å. From it, that site's other neighbours are 1 Sn at 3.59 Å. One Mg lies 0.65 Å along the normal and 0.47 Å sideways from a site of Sn, with 4 S at 2.40 (×2) and 2.46 (×2) Å and 2 Sn at 3.31 and 3.34 Å. From it, that site's other neighbours are 1 S at 3.29 Å. A site of S is empty, and around it Sn–Sn is 3.84 Å, against 3.66 Å in the perfect sheet. Of the host's atoms, these have drawn apart: S–Sn from 2.56 to 3.68 Å. The sheet bends by 0.5 Å across the cell."}]}, {"charge": 1, "method": "HSE06", "net_spin_μB": 1, "structure": "One Mg lies 0.26 Å along the normal and 0.37 Å sideways from a site of Sn, with 5 S at 2.43, 2.46 (×2), 2.50 and 2.63 Å and 1 Sn at 3.32 Å. Around a taken site of Sn, S–S has closed from 3.59 to 3.05 Å. A site of S is empty, and around it Sn–Sn is 4.16 Å, against 3.66 Å in the perfect sheet. The two sites are 2.57 Å apart.", "largest_moments_μB": ["S 0.54", "S 0.37"], "Bader_charges_e": ["Mg +1.67"], "one_electron_levels_in_the_gap_eV": {"HSE06": ["1.28: down, empty, 93% on S, 5% on Sn"], "r²SCAN+rVV10 with spin–orbit coupling": ["0.15: empty"]}, "charge_correction_eV": 0.6, "nearest_atoms": ["Mg 0.13 -1.19 -0.35", "S -1.89 -1.81 1.22", "S -1.86 0.08 -1.17", "S -0.09 -3.22 -1.68", "S 1.75 -1.99 1.32", "S 1.77 0.19 -1.57", "Sn -2.20 2.33 -0.18", "Sn 1.95 2.31 -0.38", "Sn 1.71 -4.09 -0.11", "Sn 3.54 -0.95 -0.09", "S -0.18 3.20 -1.46", "Sn -1.92 -4.09 -0.21", "S 1.71 4.22 1.29", "S -1.95 4.26 1.39", "S 3.49 1.23 1.31", "S -3.83 1.24 1.42", "Sn -3.94 -0.94 0.03"], "next_states_found": [{"higher_by_eV": {"HSE06": 0.14}, "net_spin_μB": 1, "structure": "One Mg lies 0.44 Å along the normal and 0.22 Å sideways from a site of Sn, with 5 S at 2.43, 2.49 (×2) and 2.62 (×2) Å. A site of S is empty, and around it Sn–Sn is 4.09 Å, against 3.66 Å in the perfect sheet. The two sites are 2.56 Å apart. The sheet bends by 0.2 Å across the cell."}, {"higher_by_eV": {"HSE06": 0.34}, "net_spin_μB": 1, "structure": "One Mg lies 0.07 Å along the normal and 0.34 Å sideways from a site of Sn, with 5 S at 2.44, 2.47 (×2) and 2.55 (×2) Å. A site of S is empty, and around it Sn–Sn is 3.50 Å, against 3.66 Å in the perfect sheet. The two sites are 2.56 Å apart. Of the host's atoms, these have drawn together: S–S from 3.66 to 2.06 Å. Of the host's atoms, these have drawn apart: S–Sn from 2.56 to 3.72 Å (×2). The sheet bends by 0.2 Å across the cell."}]}, {"charge": 0, "method": "HSE06", "net_spin_μB": 0, "structure": "One Mg lies 0.09 Å along the normal and 0.24 Å sideways from a site of Sn, with 5 S at 2.46 and 2.55 (×4) Å. A site of S is empty, and around it Sn–Sn is 4.12 Å, against 3.66 Å in the perfect sheet. The two sites are 2.56 Å apart. The sheet bends by 0.1 Å across the cell.", "Bader_charges_e": ["Mg +1.67"], "one_electron_levels_in_the_gap_eV": {"HSE06": ["0.10: filled, 92% on S, 7% on Sn"], "r²SCAN+rVV10 with spin–orbit coupling": ["0.14 (×2): filled"]}, "nearest_atoms": ["Mg 0.00 -1.17 -0.14", "S 0.00 -3.21 -1.53", "S 1.78 0.14 -1.43", "S -1.78 0.14 -1.43", "S -1.84 -1.99 1.43", "S 1.84 -1.99 1.43", "Sn 2.06 2.31 -0.39", "Sn -2.06 2.31 -0.39", "Sn 1.80 -4.07 0.00", "Sn -1.80 -4.07 -0.01", "S -1.81 4.22 1.26", "S 1.81 4.22 1.26", "Sn 3.60 -0.96 0.01", "Sn -3.60 -0.96 0.00", "S 3.62 1.26 1.34", "S -3.62 1.26 1.34", "S 0.00 3.25 -1.58"]}, {"charge": -1, "method": "HSE06", "net_spin_μB": 1, "structure": "One Mg lies 0.21 Å along the normal and 0.23 Å sideways from a site of Sn, with 5 S at 2.47, 2.52 and 2.58 (×3) Å. A site of S is empty, and around it Sn–Sn is 3.90 Å, against 3.66 Å in the perfect sheet. The two sites are 2.57 Å apart. The sheet bends by 0.2 Å across the cell.", "largest_moments_μB": ["Sn 0.32", "S 0.18", "S 0.14", "S 0.13", "S 0.10"], "Bader_charges_e": ["Mg +1.67"], "one_electron_levels_in_the_gap_eV": {"HSE06": ["0.17: up, filled, 92% on S, 6% on Sn", "1.54: up, filled, 63% on S, 36% on Sn", "0.15: down, filled, 92% on S, 8% on Sn", "0.19: down, filled, 92% on S, 5% on Sn"], "r²SCAN+rVV10 with spin–orbit coupling": ["0.05: filled", "0.13 (×3): filled", "0.24 (×2): filled", "1.40: filled"]}, "charge_correction_eV": 0.59, "nearest_atoms": ["Mg -0.03 -1.17 -0.30", "S 1.83 -1.97 1.31", "S 0.01 -3.26 -1.61", "S -1.85 0.08 -1.52", "S -1.79 -2.02 1.38", "S 1.79 0.17 -1.53", "Sn -1.83 2.16 -0.07", "Sn 2.05 2.35 -0.48", "Sn -1.78 -4.09 -0.05", "Sn 1.82 -4.08 -0.08", "Sn -3.58 -0.97 -0.02", "Sn 3.60 -0.94 -0.09", "S 1.87 4.22 1.26", "S 3.61 1.25 1.26", "S -1.75 4.41 1.44", "S -3.69 1.12 1.48", "S 0.07 3.34 -1.62"]}, {"charge": -2, "method": "HSE06", "net_spin_μB": 0, "structure": "One Mg lies 0.28 Å along the normal and 0.23 Å sideways from a site of Sn, with 5 S at 2.48 (×2), 2.59 (×2) and 2.61 Å. A site of S is empty, and around it Sn–Sn is 3.72 Å, against 3.66 Å in the perfect sheet. The two sites are 2.56 Å apart. The sheet bends by 0.2 Å across the cell.", "Bader_charges_e": ["Mg +1.67"], "one_electron_levels_in_the_gap_eV": {"HSE06": ["0.12: filled, 92% on S, 7% on Sn", "0.20: filled, 92% on S, 8% on Sn", "0.26: filled, 92% on S, 7% on Sn", "0.36: filled, 92% on S, 5% on Sn", "1.34: filled, 66% on S, 33% on Sn"], "r²SCAN+rVV10 with spin–orbit coupling": ["0.01 (×2): filled", "0.05 (×2): filled", "0.15 (×2): filled", "0.22 (×2): filled", "0.28 (×2): filled", "0.42 (×2): filled", "1.28 (×2): filled"]}, "charge_correction_eV": 2.39, "nearest_atoms": ["Mg -0.05 -1.16 -0.35", "Sn -1.60 1.99 0.30", "S 1.82 -1.97 1.27", "S -1.89 0.06 -1.50", "S 0.03 -3.28 -1.64", "S -1.77 -2.07 1.38", "S 1.80 0.17 -1.58", "Sn 2.01 2.37 -0.50", "Sn -1.77 -4.09 -0.07", "Sn 1.82 -4.08 -0.10", "Sn -3.55 -0.97 0.00", "Sn 3.59 -0.93 -0.14", "S 3.60 1.25 1.23", "S 1.92 4.22 1.29", "S 0.11 3.42 -1.62", "S -3.76 0.99 1.64", "S -1.69 4.60 1.64"]}], "lowest_neutral_shapes_of_the_search": [{"method": "r²SCAN+rVV10, roughly, in the small cell", "above_the_lowest_eV": 0.0, "net_spin_μB": 0, "structure": "One Mg lies 0.06 Å along the normal and 0.24 Å sideways from a site of Sn, with 5 S at 2.48, 2.55 (×3) and 2.56 Å. A site of S is empty, and around it Sn–Sn is 4.07 Å, against 3.66 Å in the perfect sheet. The two sites are 2.57 Å apart."}, {"method": "r²SCAN+rVV10, roughly, in the small cell", "above_the_lowest_eV": 1.68, "net_spin_μB": 0, "structure": "One Mg lies 0.15 Å along the normal and 0.27 Å sideways from a site of Sn, with 5 S at 2.44, 2.49, 2.51 (×2) and 2.53 Å. A site of S is empty, and around it Sn–Sn is 3.13 Å, against 3.66 Å in the perfect sheet. The two sites are 2.57 Å apart. Of the host's atoms, these have drawn together: S–S from 3.66 to 2.05 Å and Sn–Sn from 3.66 to 3.13 Å. Of the host's atoms, these have drawn apart: S–Sn from 2.57 to 3.76 Å and S–Sn from 2.57 to 3.84 Å."}, {"method": "r²SCAN+rVV10, roughly, in the small cell", "above_the_lowest_eV": 1.74, "net_spin_μB": 0, "structure": "One Mg lies 0.11 Å along the normal and 0.06 Å sideways from a site of Sn, with 5 S at 2.51 (×2) and 2.54 (×3) Å. A site of S is empty, and around it Sn–Sn is 3.61 Å, against 3.66 Å in the perfect sheet. The two sites are 2.57 Å apart. Of the host's atoms, these have drawn together: S–S from 3.66 to 2.10 Å. Of the host's atoms, these have drawn apart: S–Sn from 2.57 to 3.55 Å and S–Sn from 2.57 to 3.68 Å."}], "run_times": ["r²SCAN+rVV10 single point in our DFT code (36 atoms): 12 s on 4 vCPUs (AMD EPYC).", "r²SCAN+rVV10 rough relaxations of the search, up to eight in turn, in our DFT code, 15 runs (35 atoms): 27 to 445 s each on 4 vCPUs (AMD EPYC 9755).", "relaxations with a learned potential, and not DFT (35 atoms): 2 s on one shared H100.", "r²SCAN+rVV10 single point in our DFT code, 7 runs (107 to 108 atoms): 27 to 97 s each on 16 vCPUs (AMD EPYC, AMD EPYC 9755, Intel Xeon 6975P-C).", "r²SCAN+rVV10 relaxation in our DFT code, 9 runs (107 atoms): 104 to 389 s each on 16 vCPUs (AMD EPYC 9755, Intel Xeon 6975P-C).", "HSE06 single point in our DFT code (108 atoms): 14 s on one H100.", "HSE06 relaxation in our DFT code, 16 runs (107 atoms): 12 to 34 s each on one H100.", "HSE06 search for a lower electronic state in our DFT code, 6 runs (107 atoms): 26 to 42 s each on one H100.", "r²SCAN+rVV10 search for a lower electronic state in our DFT code, 7 runs (107 atoms): 157 to 470 s each on 16 vCPUs (AMD EPYC 9755, Intel Xeon 6975P-C).", "screened hybrid single point in our DFT code (108 atoms): 26 s on one H200.", "screened hybrid single point with a search for a lower electronic state in our DFT code, 5 runs (107 atoms): 35 to 81 s each on one H100.", "rev-vdW-DF2 single point in our DFT code (108 atoms): 23 s on 16 vCPUs (AMD EPYC).", "rev-vdW-DF2 relaxation with a search for a lower electronic state in our DFT code, 5 runs (107 atoms): 79 to 398 s each on 16 vCPUs (AMD EPYC 9755, Intel Xeon 6975P-C).", "r²SCAN+rVV10 spin–orbit single point in our DFT code (108 atoms): 13 s on one H200.", "r²SCAN+rVV10 spin–orbit single point with a search for a lower electronic state in our DFT code, 5 runs (107 atoms): 11 to 27 s each on one H100."]}